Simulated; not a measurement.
{"formula": "V2O5", "space_group": "Pmmn", "property": "relaxed structure and ground state", "method": {"name": "r²SCAN0", "program": "dft", "in_general": "The crystal is relaxed with density functional theory in a plane-wave PAW code, using r²SCAN0, a hybrid of r²SCAN with a quarter of exact exchange, with spin. DFT starts from a learned potential's guess (PET-MAD or PET-OMat) where that lies near the starting structure, and from the starting structure too where the guess goes far. A few collinear magnetic orders are tried wherever a moment survives, and the relaxation keeps the starting symmetry unless such an order lowers it. All this is at 0 K, for perfectly ordered crystals, without zero-point energy, spin–orbit coupling, a Hubbard U or long-range dispersion forces. Here r²SCAN relaxes each crystal first and searches its magnetic orders. r²SCAN0 then relaxes it again on a coarser k-mesh, and its energy is corrected to the usual mesh by the change that r²SCAN shows between the two. In HSE06, where we tested it, that leaves an error of about 2 meV per atom in an insulator, and up to 20 in a metal. Where both functionals give a crystal no moments and a gap of over 0.15 eV, and r²SCAN shows that the coarser mesh displaces its structure, that is corrected in the same way."}, "structure": {"origin_choice": 2, "cell": {"a": 3.529, "b": 11.34, "c": 4.431}, "sites": [["V", "4e", 0.25, 0.101, 0.1128], ["O", "2a", 0.25, 0.25, 1.0032], ["O", "4e", 0.25, 0.1037, 0.4614], ["O", "4e", 0.25, 0.5685, 0.9923]], "relaxed_in": "r²SCAN0", "starting_structure": "a measured one from the Crystallography Open Database", "before_relaxation": {"space_group": "Pmmn", "origin_choice": 2, "cell": {"a": 3.564, "b": 11.512, "c": 4.368}, "sites": [["V", "4e", 0.25, 0.1012, 0.1083], ["O", "2a", 0.25, 0.25, 0.999], ["O", "4e", 0.25, 0.1043, 0.469], ["O", "4e", 0.25, 0.5689, 0.997]]}}, "values": {"volume_Å3_per_atom": 12.67, "density_g_per_cm3": 3.41, "formation_energy_eV_per_atom": -2.464, "band_gap_eV": 4.67, "least_direct_gap_eV": 5.0, "magnetic_order": "none"}, "measured": ["Measured at 292 K: a = 3.564 Å, b = 11.512 Å and c = 4.368 Å (Enjalbert and Galy, Acta Crystallographica C, 1986; COD 2020756). The relaxed volume is 1.1% smaller. In the measured cell, the relaxed fractional coordinates put every atom within 0.04 Å of its measured place."], "notes_on_the_results": {"notes": ["Relaxed V₂O₅: space group Pmmn, 14 atoms in the primitive cell, 12.67 Å³ per atom, 3.41 g/cm³", "Neighbours: V has 5 O (1 at 1.54 and 4 at 1.76 to 1.99 Å) [distorted VO₅ square pyramid]. O1 has 2 V at 1.76 Å (148° apart). O2 has 1 V at 1.54 Å. O3 has 3 V (2 at 1.86 and 1 at 1.99 Å). The shortest V–V distance is 3.06 Å.", "The strongest bonds, judged by their lengths, form layers, and the shortest contact between those is V–O at 2.89 Å.", "Formation energy: −2.464 eV per atom, from bcc V (space group Im-3m, ferromagnetic in the lowest state that our search found in r²SCAN0, unlike the real metal) and O₂ molecules.", "Magnetism: no moments.", "r²SCAN had relaxed the crystal to 12.74 Å³ per atom.", "Band gap (r²SCAN0): 4.67 eV, indirect, from the zone-boundary point k = (0.5, 0.5, 0.5) to Γ. The least direct gap is 5.00 eV, at the zone-boundary point k = (0, 0, 0.5). On this structure r²SCAN's gap is 2.38 eV, from a point near k = (0.44, 0.25, 0.5) to Γ, and its least direct gap is 2.65 eV. Here k is in the reciprocal axes of the conventional cell."]}, "run_times": {"this_calculation": ["r²SCAN single point, 3 runs (14 atoms): from 8 s (60 k-points, spin-polarised) to 18 s (224 k-points) on 4 vCPUs, summing to 35 s.", "r²SCAN relaxation, 2 runs (14 atoms, 60 k-points): 5 s (2 steps) and 11 s (10 steps) on 4 vCPUs (AMD EPYC).", "r²SCAN relaxation (14 atoms, 224 k-points, 2 steps): 11 s on 16 vCPUs (Intel Xeon).", "r²SCAN0 relaxation (14 atoms, 36 k-points, 7 steps): 6.9 min on 16 vCPUs (Intel Xeon).", "r²SCAN single point with band energies (14 atoms, 60 k-points, bands at 85 k-points): 7 s on 16 vCPUs (Intel Xeon).", "r²SCAN single point with band energies, 2 runs (14 atoms, 60 k-points): 8 s (bands at 10 k-points) and 10 s (bands at 25 k-points) on 4 vCPUs (Intel Xeon).", "r²SCAN0 single point with band energies (14 atoms, 64 k-points, bands at 2 k-points): 16 s on 16 vCPUs (AMD EPYC).", "Together these used 2.1 vCPU-hours."]}}